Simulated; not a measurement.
{"formula": "ScSiTe3", "space_group": "P-31m", "property": "point defect", "of": {"defect": "N on Te's site"}, "method": {"name": "HSE06 supercell at one k-point, with the atoms held where r²SCAN+rVV10 left them after a search in PBEsol, and corrected for its size", "program": "VASP 6.6.1, with our DFT code for the band gap and the permittivities, and pydefect 0.10.1 for the correction", "known_error": "Only two deep acceptors' levels were checked, which were 0.06 and 0.13 eV deeper than measured."}, "notes": ["Charges from +1 to −1 were calculated, in a supercell of 50 atoms whose images lie 10.0 Å apart. There, at one mean-value k-point, away from Γ, VASP relaxed ten defect structures with PBEsol, and then, with r²SCAN+rVV10, the best at each charge that the defect held. A relaxation stops, often at its first step in the second functional, once it is predicted to gain under 4 meV more in the first or 8 meV in the second, and that gain is counted. One that runs out of steps may have up to 50 meV left. The size correction (after Kumagai and Oba) uses a static permittivity of 7.0 to 15.7 by axis.", "Only the nearest neighbours are listed, so longer bonds may be left out.", "A shallow level's depth isn't the hybrid's own, since the model takes its mass and permittivity from the study in r²SCAN.", "The remaining notes are on the crystal's structure and ground state.", "Without spin–orbit coupling, a narrow gap in r²SCAN+rVV10 of a compound of Sb, Te, Hg or Tl can be too wide as well as too narrow.", "With spin–orbit coupling a gap in r²SCAN+rVV10 is usually too narrow, so it needn't be nearer the real one than the gap without."], "caution": "Some of these results are doubtful; see the notes after them.", "structure": {"cell": {"a": 7.023, "c": 7.161}, "sites": [["Sc", "2c", "1/3", "2/3", 0], ["Si", "2e", 0, 0, 0.1596], ["Te", "6k", 0.3433, 0, 0.2591]], "relaxed_in": "r²SCAN+rVV10", "starting_structure": "a guess, made by putting other elements into another crystal's structure, and relaxing or resizing it with learned potentials"}, "values": {"host_band_gap_eV": 1.24, "stable_charges": [0, -1], "transition_levels": [{"charges": "0/-1", "above_valence_band_eV": 0.05, "below_conduction_band_eV": 1.19, "kind": "shallow acceptor"}]}, "ground_state": {"method": "r²SCAN+rVV10", "program": "our DFT code", "energy_above_hull_meV_per_atom": 0, "magnetic_order": "none"}, "notes_on_the_results": {"notes": ["VASP then ran HSE06 on two of the defect's structures and on the perfect cell, with the atoms held. Those are the states that were stable in r²SCAN or might become so, and the hybrid hasn't tested any other charge. The valence-band top is the perfect cell's highest level, moved by r²SCAN's step from its k-point to the true top, and the gap of 1.2 eV is HSE06's by our DFT code. These values leave out spin–orbit coupling, which narrows the ground state's gap by 0.24 eV.", "As the Fermi level rises through the gap, the defect's charge goes from 0 to −1. (0/−1) is shallow: no deeper state of its hole was found, and a hydrogen-like model with a calculated band mass of 0.51 free-electron masses binds it by roughly 0.049 eV. No positive state was found to be stable in the gap.", "Counting from the valence-band top, the study from r²SCAN+rVV10's energies, in the same gap, has (0/−1) shallow, about 0.049 eV from the valence-band top by a hydrogen-like model.", "At a charge of −1, it has 1 Si at 1.72 Å and 2 Sc at 2.07 Å, where Te had 1 Si at 2.51 Å and 2 Sc at 2.96 Å, and lies 1.0 Å off the site.", "In HSE06 some of the charge is in a band at a charge of 0, so that state is left out.", "These further numbers aren't settled. A state at a charge of 0 isn't counted, since some of the charge is in a band. If it is counted, then by HSE06's own states, at 0 and −1, (0/−1) lies 0.07 eV above the valence-band top. The energy of so spread a hole depends on the cell. At its one k-point, the perfect crystal's highest filled level lies 0.13 eV below the valence-band top, and the hole gains up to 0.09 eV by exchange with itself."]}, "run_times": {"this_property": ["Our DFT code, r²SCAN single point, 2 runs (10 atoms): 10 s (150 k-points) and 14 s (4×4×4 k-mesh) on 4 vCPUs.", "Our DFT code, r²SCAN single point with band energies (10 atoms, 81 k-points, bands at 66 k-points): 8 s on 16 vCPUs (AMD EPYC).", "Our DFT code, r²SCAN single point with band energies, 4 runs (10 atoms): from 11 s (4×4×4 k-mesh, bands at 4 k-points) to 22 s (81 k-points, bands at 35 k-points) on 4 vCPUs, summing to 62 s.", "Our DFT code, HSE06 single point with band energies (10 atoms, 4×4×4 k-mesh, bands at 4 k-points): 1.7 min on 16 vCPUs (AMD EPYC).", "Our DFT code, r²SCAN DFPT Γ-point phonons, permittivity and Born charges with their ground state (10 atoms, 81 k-points, further k-points of its own for the field's response): 59 s on 16 vCPUs (AMD EPYC).", "pydefect, finite-size charge corrections, 10 runs: 2 to 4 s each on 4 vCPUs (AMD EPYC), summing to 28 s.", "Its runs, timed or not, include those on the perfect crystal, and the semilocal search for the defect's structures."]}}